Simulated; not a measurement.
{"formula": "Ba2CaSeO6", "space_group": "Fm-3m", "property": "effective masses", "method": {"name": "r²SCAN without spin–orbit coupling or phonons, as the bare bands' conductivity masses, averaged over each edge's carriers at 300 K", "program": "The DFT code and BoltzTraP2 26.3.1", "known_error": "In our tests against HSE06 with spin–orbit coupling, r²SCAN's mean masses were 8% off for the electrons of 12 semiconductors and 13% off for the holes of nine, which were mostly too light."}, "notes": ["The distance to the next band is the least at one k-point, among the states within 0.1 eV of the edge.", "The remaining notes are on the crystal's structure and ground state.", "The gap in r²SCAN is typically 20 to 30% too narrow, by our tests."], "structure": {"cell": {"a": 8.203}, "sites": [["Ba", "8c", 0.25, 0.25, 0.25], ["Ca", "4a", 0, 0, 0], ["Se", "4b", 0.5, 0.5, 0.5], ["O", "24e", 0.2785, 0, 0]], "relaxed_in": "r²SCAN", "starting_structure": "a calculated one from the Materials Project"}, "values": {"electron_mass_mₑ": 0.57, "electron_density_of_states_mass_mₑ": 0.55, "effective_density_of_conduction_states_at_300_K_per_cm3": 1e+19, "conduction_bottom_at": "Γ", "distance_to_the_next_conduction_band_eV": 2.31, "hole_mass_mₑ": 2.6, "hole_density_of_states_mass_mₑ": 8.2, "effective_density_of_valence_states_at_300_K_per_cm3": 5.9e+20, "valence_top_at": "Γ", "distance_to_the_next_valence_band_eV": 0.0}, "ground_state": {"method": "r²SCAN", "program": "dft", "energy_above_hull_meV_per_atom": 0, "magnetic_order": "none"}, "notes_on_the_results": {"notes": ["Three bands meet at the valence top."]}, "run_times": {"this_property": ["r²SCAN single point with band energies, 3 runs (10 atoms, 4×4×4 k-mesh): from 4 s (bands at 20 k-points) to 14 s (bands at 108 k-points) on 4 vCPUs, summing to 25 s.", "r²SCAN single point with band energies, 2 runs (10 atoms, 4×4×4 k-mesh, bands at 320 k-points): 5 to 6 s each on 16 vCPUs (AMD EPYC).", "BoltzTraP2, band interpolation and Boltzmann transport (10 atoms, 4 bands, 215 irreducible k-points): 3 s on 4 vCPUs (AMD EPYC).", "Together these used 4.8 vCPU-minutes."]}}